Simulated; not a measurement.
{"formula": "Ba2CaAl2As4", "space_group": "C2/m", "property": "point defect", "of": {"defect": "C on As's site", "site": ["As", "4i", 0.2106, 0, 0.181]}, "method": {"name": "DD-RSH-CAM supercell at one k-point, with the atoms held where r²SCAN+rVV10 left them after a search in PBEsol, and corrected for its size", "program": "VASP 6.6.1, with our DFT code for the band gap and the permittivities, and pydefect 0.10.1 for the correction", "known_error": "Four deep acceptors' levels were 0.4 to 1.2 eV deeper than measured."}, "notes": ["Only the nearest neighbours are listed, so longer bonds may be left out.", "A shallow level's depth isn't the hybrid's own, since the model takes its mass and permittivity from the study in r²SCAN."], "caution": "Some of these results are doubtful; see the notes after them.", "structure": {"cell": {"a": 15.914, "b": 4.129, "c": 7.767, "beta": 109.65}, "sites": [["Ba", "4i", 0.1235, 0, 0.5445], ["Ca", "2a", 0, 0, 0], ["Al", "4i", 0.3296, 0, 0.0231], ["As", "4i", 0.2106, 0, 0.181], ["As", "4i", 0.475, 0, 0.2502]], "relaxed_in": "r²SCAN+rVV10", "starting_structure": "a calculated one from the Alexandria database"}, "values": {"host_band_gap_eV": 0.9, "stable_charges": [0, -1], "transition_levels": [{"charges": "0/-1", "above_valence_band_eV": 0.04, "below_conduction_band_eV": 0.87, "kind": "shallow acceptor"}]}, "ground_state": {"method": "r²SCAN+rVV10", "program": "our DFT code", "energy_above_hull_meV_per_atom": 5, "magnetic_order": "none"}, "notes_on_the_results": {"notes": ["Charges from +1 to −1 were calculated, in a supercell of 54 atoms whose images lie 11.0 Å apart. There, at one mean-value k-point, away from Γ, VASP relaxed nine defect structures with PBEsol, and then, with r²SCAN+rVV10, the best at each charge that the defect held. A relaxation stops, often at its first step in the second functional, once it is predicted to gain under 4 meV more in the first or 8 meV in the second, and that gain is counted. One that runs out of steps may have up to 50 meV left. The size correction (after Kumagai and Oba) uses a static permittivity of 15.1 to 17.9 by axis. Of two sites it is on the one that is lowest at a charge of −1, by 1.16 eV in PBEsol. Its other charges were started only there, and on another site its levels may differ.", "VASP then ran DD-RSH-CAM on two of the defect's structures and on the perfect cell, with the atoms held. Those are the states that were stable in r²SCAN or might become so, and the hybrid hasn't tested any other charge. The valence-band top is the perfect cell's highest level, moved by r²SCAN's step from its k-point to the true top, and the gap of 0.9 eV is DD-RSH-CAM's by our DFT code. DD-RSH-CAM's share of exact exchange falls from 100% at short range to 11% at long range, which is the inverse of the crystal's electronic permittivity, and is half way between at 0.4 Å.", "As the Fermi level rises through the gap, the defect's charge goes from 0 to −1. (0/−1) is shallow: no deeper state of its hole was found, and a hydrogen-like model with a calculated band mass of 0.73 free-electron masses binds it by roughly 0.035 eV. No positive state was found to be stable in the gap.", "Counting from the valence-band top, the study from r²SCAN+rVV10's energies, in HSE06's gap of 0.8 eV, has (0/−1) shallow, about 0.035 eV from the valence-band top by a hydrogen-like model.", "At a charge of −1, it has 3 Al at 2.01 Å, 1 Ca at 3.20 Å and 2 Ba at 3.50 to 3.54 Å, where As had 3 Al at 2.55 to 2.58 Å, 1 Ca at 3.17 Å and 3 Ba at 3.46 to 3.54 Å (of which 1 Ba is now 4.01 Å away), and lies 0.5 Å off the site.", "In DD-RSH-CAM some of the charge is in a band at a charge of 0, so that state is left out.", "These further numbers aren't settled. A state at a charge of 0 isn't counted, since some of the charge is in a band. If it is counted, then by DD-RSH-CAM's own states, at 0 and −1, (0/−1) lies 0.29 eV above the valence-band top. The energy of so spread a hole depends on the cell. At its one k-point, the perfect crystal's highest filled level lies 0.03 eV below the valence-band top, and the hole gains up to 0.18 eV by exchange with itself.", "The remaining notes are on the crystal's structure and ground state.", "At its size, the gap in r²SCAN+rVV10 is typically 20 to 40% too narrow, by our tests, and can be under half the real one."]}, "run_times": {"this_property": ["Our DFT code, r²SCAN DFPT permittivity and Born charges with their ground state (9 atoms, 160 k-points, further k-points of its own for the field's response): 68 s on 16 vCPUs (AMD EPYC).", "Our DFT code, RPA@r²SCAN dielectric matrix at one q-point with its ground state (9 atoms, 3 k-points, 1,002 empty bands, 150 eV screening cutoff): 9 s on 16 vCPUs (AMD EPYC).", "Our DFT code, DD-RSH-CAM single point (9 atoms, 80 k-points): 4.1 min on 16 vCPUs (Intel Xeon).", "Our DFT code, DD-RSH-CAM's screened stand-in single point with band energies (9 atoms, 80 k-points, bands at 2 k-points): 88 s on 16 vCPUs (AMD EPYC).", "Our DFT code, r²SCAN single point, 2 runs (9 atoms): 9 s (48 k-points) and 16 s (160 k-points) on 4 vCPUs (AMD EPYC).", "Our DFT code, r²SCAN single point with band energies (9 atoms, 96 k-points, bands at 178 k-points): 15 s on 16 vCPUs (AMD EPYC).", "Our DFT code, r²SCAN single point with band energies, 2 runs (9 atoms, 96 k-points): 19 s (bands at 32 k-points) and 19 s (bands at 26 k-points) on 4 vCPUs (AMD EPYC).", "Our DFT code, HSE06 single point with band energies (9 atoms, 80 k-points, bands at 2 k-points): 2.4 min on 16 vCPUs (AMD EPYC).", "Our DFT code, r²SCAN single point with band energies (9 atoms, 80 k-points, bands at 4 k-points): 10 s on 4 vCPUs (AMD EPYC).", "Our DFT code, r²SCAN DFPT Γ-point phonons, permittivity and Born charges with their ground state (9 atoms, 160 k-points, further k-points of its own for the field's response): 95 s on 16 vCPUs (AMD EPYC).", "pydefect, finite-size charge corrections, 9 runs: 2 s each on 4 vCPUs (Intel Xeon), summing to 18 s.", "Its runs, timed or not, include those on the perfect crystal, and the semilocal search for the defect's structures."]}}